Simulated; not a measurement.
{"formula": "VRh6Pd", "space_group": "P4/mmm", "property": "optical response and colour of a metal", "method": {"name": "r²SCAN", "program": "dft", "known_error": "In our tests on 21 metals, its reflectance near 633 nm missed the measured one by 4 percentage points in the median, but by 19 to 28 in copper, TiN and AuAl₂, and in an earlier test by 38 in VN."}, "notes": ["The spectrum is that of independent particles, without local fields or spin–orbit coupling. The free electrons' damping isn't calculated, but taken as 0.1 eV. The transitions between bands are smeared by 0.1 eV, and their lifetimes, which would smooth peaks and dips, are left out.", "A reflectance is a flat surface's at normal incidence, and the colour is that of its mirror reflection in daylight. They and ε are means over polarisations. The film is free-standing and has that mean ε, and the sunlight is AM1.5G. The sphere is far smaller than the wavelength, and a value for a range is a mean over photon energy.", "The lowest plasmon is taken as the first energy at which ε₁ rises through zero with an ε₂ under 2, or under 5 if that zero is sharp. The strongest peak of energy loss can lie far higher. Over 8 eV ε₁ often grazes zero, so the plasmon can be many eV wide, and another zero could have counted. Its energy hasn't been tested against measurement."], "structure": {"cell": {"a": 3.802, "c": 7.597}, "sites": [["V", "1a", 0, 0, 0], ["Rh", "1c", 0.5, 0.5, 0], ["Rh", "1d", 0.5, 0.5, 0.5], ["Rh", "4i", 0, 0.5, 0.2403], ["Pd", "1b", 0, 0, 0.5]], "relaxed_in": "r²SCAN", "starting_structure": "a calculated one from the Alexandria database"}, "values": {"unscreened_plasma_energy_of_free_electrons_eV": 5.98, "least_unscreened_plasma_energy_over_polarisations_eV": 5.22, "polarisation_of_plasmon_and_onset": "across c", "lowest_plasmon_eV": 9.16, "interband_onset_eV": null, "reflectance_percent": {"450 nm": 76, "550 nm": 78, "633 nm": 77, "650 nm": 77}, "permittivity_at_633_nm": {"ε1": -29, "ε2": 40}, "interband_ε2": {"0.5 eV": 197, "0.75 eV": 113, "1 eV": 74, "1.25 eV": 65, "1.5 eV": 59, "2 eV": 38, "3 eV": 18, "5 eV": 4.5}, "plasmonic_quality_−ε1/ε2_at_633_nm": 0.71, "colour_CIELAB": {"L*": 90, "a*": 0, "b*": 1, "C*": 1}, "sunlight_absorbed_by_an_opaque_piece_percent": 21, "daylight_through_a_10_nm_film_percent": 9, "width_of_hyperbolic_range_eV": 0.0, "absorption_of_a_small_sphere_in_water_um2_per_um3": {"400 to 700 nm": 6.6, "700 to 1350 nm": 1.9}, "mean_interband_ε2_from_800_to_2500_nm": 92}, "ground_state": {"method": "r²SCAN", "program": "dft", "energy_above_hull_meV_per_atom": 27, "magnetic_order": "none"}, "notes_on_the_results": {"notes": ["The free electrons' plasma energy is 5.98 eV (6.3 across c and 5.2 along c). The plasmon is given for light polarised across c, where the crystal conducts best. With the transitions between bands, the lowest plasmon lies at 9.16 eV, where that polarisation's ε₁ rises through zero and ε₂, with the free electrons' part, is 1.3.", "For light polarised across c, the ε₂ of the transitions between bands is already over 1 at 0.3 eV, the lowest energy that is looked at, so no onset is given. A clear window, in which it stays under 1 just above the plasmon, is looked for only where the plasmon lies under 5 eV.", "The absorption of a small sphere of it in water has no strong, clear peak between 0.5 and 5 eV, but rises to 85 μm² per μm³ by 5 eV. The sphere's plasmon needs ε₁ near −3.5 and a small ε₂."]}, "run_times": {"this_property": ["r²SCAN single point with independent-particle optics (8 atoms, 512 k-points, 144 bands, k·p interpolation between the k-points): 1.9 min on 4 vCPUs (AMD EPYC)."]}}